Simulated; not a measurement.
{"material": "amorphous SiO₂/largely crystalline HfO₂ with an oxide layer of 50% La and 50% Nb", "family": "dipole layers between amorphous silica and largely crystalline hafnia", "design": {"dopant": "La", "codopant": "Nb", "share": 50}, "added_cations_1e14_per_cm2": {"La": 3.63, "Nb": 3.63}, "method": "Learned potentials made this structure. NEP89 quenched the two films, and PET-MAD relaxed them, and then, with every mass set to 25 u, melted the middle of the stack at 5000 K, held it at 3200 K for 4.5 ps, cooled it to 1400 K in 9 ps and then to 100 K, and relaxed it. r²SCAN at 500 eV (PAW, Γ point, dipole correction) then relaxed it for up to 12 steps, towards 0.12 eV/Å. Atoms tagged 0 stayed where the potentials put them, and those tagged 2 moved as one body. The undoped stacks' and crystalline oxides' values were calculated beforehand in the DFT code, with the same PAW files. A threshold shift is the vacuum step of a blank, which is the same stack with a layer of HfO₂, less this stack's.", "check_against_measurements": "This method missed its check: for six elements, differences between mean shifts were 0.32 V off, where 0.25 was allowed and predicting no change gives 0.44. That supports a large change's direction, and not its size. The other quantities are unchecked. No measured shift was compared for Nb.", "limits": "There is no silicon channel, gate metal or fixed charge, and the layer was put at the interface by hand. The potentials have no explicit long-range electrostatics. PET-MAD's energies favour large dipoles more than r²SCAN's do, so it probably exaggerates differences between layers. The slab's free faces can set its gap. The melt's height is fixed by an assumed volume for each oxide, which the added thickness mostly repeats.", "note": "This is one small glass. Its step scatters from glass to glass by 0.6 to 1.2 V, depending on the layer, so only the mean of many is a prediction. A state's shares are as the DFT code divides it among the atoms, and another division would give other shares.", "zero_of_the_shifts": "The blank only adds HfO₂ to HfO₂, which should shift nothing, yet its vacuum step lies 0.26 ± 0.05 V from that of the stack with no layer, for an unknown cause. So the zero of these shifts is unsure by about that much, and those from the blank were mostly more negative than the measured ones.", "threshold_shift_of_all_cells_V": {"mean": -0.347, "standard_error": 0.067, "cells": 127, "mean_from_the_stack_with_no_layer": -0.077}, "r2SCAN": {"vacuum_step_hafnia_less_silica_eV": -1.413, "slab_gap_eV": 3.856, "highest_filled_state_shares": {"O": 0.95, "Si": 0.0, "Hf": 0.04, "Nb": 0.0, "La": 0.02}, "lowest_empty_state_shares": {"O": 0.35, "Si": 0.01, "Hf": 0.05, "Nb": 0.58, "La": 0.02}, "threshold_shift_V": -0.531, "largest_force_left_eV_per_angstrom": 0.119, "dopants": {"La": {"effective_coordination_number": 4.9, "oxygen_bond_angstrom": 2.398, "share_of_its_oxygens_on_Si": 0.11, "share_of_its_oxygens_on_Hf": 0.63}, "Nb": {"effective_coordination_number": 4.74, "oxygen_bond_angstrom": 1.933, "share_of_its_oxygens_on_Si": 0.28, "share_of_its_oxygens_on_Hf": 0.44}}, "Si_O_Si_bridges": 45, "oxygens_on_one_Si": 6, "O_O_bonds": 0}, "structure_from_the_learned_potentials": {"cell_angstrom": [10.5, 10.5, 30.0], "elements": "O O O O O Si Si O Si Si Si Si O O O O O O Si O O O Si O Si Si O Si Si O O O O O O Si O O O O Si O O O O Si Si Si O O O Si Si Si O O O O O O O Si O O O Si O O Si Si O O Hf Hf O Hf Hf O Hf O O O O O Hf O O O O Hf O O Hf Hf Hf Hf Hf O Hf O O Hf Hf O O O O O O O O Hf O O Hf O Hf O O O O O Hf O O Hf O O O O O Hf O O O O Hf O Hf O O O Hf O Nb La O O La O Nb O O Nb O O O La O O O O O O O Nb O La", "tags": "111000101010110100111100010011000101110011101011010100111101110001110000212121122211121111122121111122212111222222222221211111122122211121121222111111111111111111111111", "positions_angstrom": [[7.382, 0.709, 10.156], [1.336, 7.775, 9.942], [8.64, 10.251, 13.206], [3.056, 2.138, 5.47], [9.836, 2.84, 7.763], [6.588, 8.017, 8.719], [8.963, 8.978, 12.189], [6.633, 6.939, 7.515], [2.815, 8.252, 9.498], [5.746, 5.693, 7.027], [5.927, 4.106, 12.44], [9.728, 3.36, 6.208], [9.252, 9.526, 10.697], [3.793, 1.507, 13.941], [7.892, 8.933, 8.565], [2.395, 0.651, 11.782], [4.562, 0.267, 6.637], [6.863, 2.815, 7.703], [6.496, 6.996, 11.749], [1.892, 3.139, 11.565], [6.758, 2.73, 12.056], [6.436, 7.348, 10.172], [1.737, 2.535, 6.304], [1.404, 1.349, 7.38], [3.181, 6.99, 6.883], [1.12, 6.16, 10.153], [0.522, 5.616, 8.712], [4.098, 9.515, 7.504], [9.645, 1.013, 13.574], [3.908, 9.516, 13.209], [2.936, 9.624, 8.655], [5.341, 8.984, 8.393], [10.031, 4.957, 6.333], [10.351, 1.546, 12.229], [1.696, 6.51, 6.482], [1.222, 1.706, 11.358], [3.758, 8.469, 10.767], [2.3, 7.558, 12.696], [3.284, 7.019, 8.517], [5.412, 4.876, 8.389], [3.795, 0.55, 12.653], [0.672, 1.579, 9.842], [6.77, 5.408, 11.909], [1.871, 3.975, 7.072], [4.432, 4.088, 11.798], [6.883, 3.196, 6.108], [0.788, 6.986, 12.884], [2.841, 4.403, 11.883], [3.531, 8.483, 6.381], [2.494, 5.415, 10.627], [0.426, 2.668, 5.348], [3.749, 8.161, 12.344], [5.512, 3.273, 8.503], [0.095, 1.511, 8.335], [0.258, 6.126, 11.575], [7.687, 7.979, 12.329], [8.948, 2.17, 14.506], [10.275, 8.315, 12.903], [6.562, 4.777, 5.978], [5.114, 0.716, 11.681], [6.326, 1.07, 15.336], [8.482, 10.199, 9.403], [9.449, 0.382, 8.237], [4.343, 6.039, 6.303], [8.344, 2.953, 5.5], [6.253, 1.614, 10.961], [5.51, 2.577, 9.913], [5.099, 7.277, 12.543], [0.892, 5.282, 7.173], [4.426, 1.811, 6.261], [4.299, 2.592, 7.684], [5.72, 2.302, 5.413], [7.411, 1.766, 24.222], [2.358, 0.185, 18.429], [2.158, 0.622, 24.642], [0.605, 8.268, 20.507], [3.91, 1.773, 24.222], [9.19, 7.954, 16.63], [5.618, 0.125, 18.824], [2.155, 5.876, 24.65], [0.408, 3.026, 22.643], [9.158, 8.316, 24.591], [9.176, 9.038, 20.863], [7.599, 6.66, 19.277], [3.852, 2.933, 20.483], [5.663, 0.622, 24.645], [5.536, 6.931, 20.68], [2.483, 4.935, 13.352], [0.536, 4.143, 18.903], [7.424, 2.955, 20.432], [7.254, 4.14, 18.906], [0.406, 5.551, 22.835], [3.906, 7.026, 24.219], [3.86, 8.138, 20.563], [9.159, 9.684, 23.113], [5.735, 5.506, 19.238], [7.266, 8.182, 20.505], [7.074, 1.42, 18.004], [0.276, 3.051, 20.492], [1.128, 1.122, 17.117], [9.156, 5.874, 24.652], [0.407, 1.769, 24.222], [5.66, 9.687, 23.117], [5.638, 9.49, 20.937], [5.658, 5.878, 24.649], [2.222, 9.448, 21.046], [5.5, 9.101, 16.916], [2.105, 4.145, 20.991], [7.411, 0.301, 22.824], [5.658, 3.064, 24.597], [9.159, 3.061, 24.605], [2.157, 9.69, 23.113], [2.155, 8.317, 24.585], [0.407, 8.277, 22.632], [7.409, 7.023, 24.222], [0.407, 0.304, 22.827], [9.158, 4.433, 23.13], [7.418, 3.024, 22.643], [5.654, 8.318, 24.591], [1.707, 5.816, 17.066], [3.909, 8.278, 22.633], [9.171, 1.786, 20.165], [2.04, 5.56, 19.196], [2.226, 6.897, 20.767], [2.286, 1.718, 19.832], [4.48, 2.057, 15.754], [0.736, 9.568, 18.925], [7.413, 8.273, 22.635], [3.907, 5.55, 22.836], [0.36, 0.548, 14.571], [3.912, 0.304, 22.829], [5.658, 4.438, 23.127], [2.16, 3.064, 24.597], [5.539, 1.716, 20.132], [0.267, 6.762, 19.242], [0.85, 3.632, 15.423], [0.406, 7.025, 24.219], [9.138, 4.167, 21.02], [4.02, 7.808, 16.993], [9.157, 0.617, 24.643], [7.238, 9.455, 18.942], [7.41, 5.55, 22.836], [2.155, 4.437, 23.126], [3.91, 3.026, 22.64], [0.068, 2.1, 15.92], [9.218, 5.628, 17.915], [3.746, 6.91, 18.773], [3.916, 9.51, 19.034], [7.301, 9.107, 15.543], [2.48, 9.063, 16.844], [7.523, 2.201, 16.322], [5.91, 3.259, 16.5], [0.721, 6.523, 14.438], [2.325, 5.215, 15.343], [9.304, 2.677, 17.191], [6.806, 6.856, 14.867], [5.698, 4.169, 20.994], [9.192, 0.114, 18.534], [4.096, 1.092, 17.485], [5.637, 6.013, 17.216], [3.431, 3.804, 15.8], [3.891, 4.349, 19.096], [5.758, 4.211, 14.04], [7.987, 4.52, 15.977], [8.754, 0.317, 16.284], [6.351, 5.268, 15.58], [3.615, 6.647, 15.388], [0.519, 8.677, 15.691]]}, "structure_after_r2SCAN": {"cell_angstrom": [10.5, 10.5, 30.0], "elements": "O O O O O Si Si O Si Si Si Si O O O O O O Si O O O Si O Si Si O Si Si O O O O O O Si O O O O Si O O O O Si Si Si O O O Si Si Si O O O O O O O Si O O O Si O O Si Si O O Hf Hf O Hf Hf O Hf O O O O O Hf O O O O Hf O O Hf Hf Hf Hf Hf O Hf O O Hf Hf O O O O O O O O Hf O O Hf O Hf O O O O O Hf O O Hf O O O O O Hf O O O O Hf O Hf O O O Hf O Nb La O O La O Nb O O Nb O O O La O O O O O O O Nb O La", "tags": "111000101010110100111100010011000101110011101011010100111101110001110000212121122211121111122121111122212111222222222221211111122122211121121222111111111111111111111111", "positions_angstrom": [[7.436, 0.667, 10.154], [1.359, 7.763, 9.958], [8.76, 10.228, 13.125], [3.056, 2.138, 5.47], [9.836, 2.84, 7.763], [6.588, 8.017, 8.719], [9.068, 8.941, 12.133], [6.633, 6.939, 7.515], [2.83, 8.251, 9.501], [5.746, 5.693, 7.027], [6.024, 4.088, 12.335], [9.728, 3.36, 6.208], [9.345, 9.482, 10.64], [3.845, 1.458, 13.857], [7.892, 8.933, 8.565], [2.454, 0.556, 11.713], [4.562, 0.267, 6.637], [6.863, 2.815, 7.703], [6.582, 6.972, 11.728], [2.089, 3.054, 11.424], [6.845, 2.716, 11.943], [6.472, 7.332, 10.16], [1.737, 2.535, 6.304], [1.404, 1.349, 7.38], [3.181, 6.99, 6.883], [1.158, 6.14, 10.132], [0.522, 5.616, 8.712], [4.098, 9.515, 7.504], [9.767, 0.985, 13.492], [3.954, 9.456, 13.174], [2.936, 9.624, 8.655], [5.341, 8.984, 8.393], [10.031, 4.957, 6.333], [10.462, 1.569, 12.17], [1.696, 6.51, 6.482], [1.33, 1.661, 11.293], [3.812, 8.432, 10.742], [2.372, 7.481, 12.648], [3.284, 7.019, 8.517], [5.412, 4.876, 8.389], [3.848, 0.481, 12.595], [0.712, 1.546, 9.81], [6.903, 5.392, 11.874], [1.871, 3.975, 7.072], [4.556, 4.15, 11.648], [6.883, 3.196, 6.108], [0.862, 6.909, 12.849], [2.954, 4.365, 11.756], [3.531, 8.483, 6.381], [2.543, 5.393, 10.543], [0.426, 2.668, 5.348], [3.817, 8.097, 12.313], [5.512, 3.273, 8.503], [0.095, 1.511, 8.335], [0.311, 6.056, 11.55], [7.772, 7.972, 12.285], [9.08, 2.137, 14.424], [10.361, 8.256, 12.854], [6.562, 4.777, 5.978], [5.186, 0.649, 11.654], [6.458, 1.014, 15.195], [8.52, 10.172, 9.393], [9.449, 0.382, 8.237], [4.343, 6.039, 6.303], [8.344, 2.953, 5.5], [6.291, 1.568, 10.916], [5.504, 2.491, 9.868], [5.182, 7.238, 12.514], [0.892, 5.282, 7.173], [4.426, 1.811, 6.261], [4.299, 2.592, 7.684], [5.72, 2.302, 5.413], [7.568, 1.57, 23.994], [2.509, 0.003, 18.286], [2.315, 0.426, 24.413], [0.755, 8.077, 20.288], [4.067, 1.577, 23.993], [9.316, 7.931, 16.505], [5.772, -0.031, 18.646], [2.312, 5.68, 24.421], [0.565, 2.83, 22.415], [9.315, 8.12, 24.363], [9.332, 8.866, 20.636], [7.761, 6.487, 19.072], [4.008, 2.761, 20.267], [5.82, 0.426, 24.417], [5.704, 6.762, 20.491], [2.57, 4.852, 13.23], [0.724, 3.962, 18.678], [7.593, 2.761, 20.198], [7.426, 3.978, 18.702], [0.563, 5.355, 22.606], [4.063, 6.83, 23.991], [4.024, 7.963, 20.345], [9.316, 9.488, 22.884], [5.9, 5.338, 19.059], [7.426, 8.009, 20.279], [7.238, 1.3, 17.891], [0.445, 2.873, 20.27], [1.248, 0.958, 17.004], [9.313, 5.678, 24.424], [0.564, 1.573, 23.994], [5.816, 9.491, 22.888], [5.799, 9.32, 20.718], [5.815, 5.682, 24.42], [2.375, 9.284, 20.802], [5.634, 8.964, 16.699], [2.262, 3.979, 20.774], [7.568, 0.105, 22.596], [5.814, 2.868, 24.368], [9.316, 2.865, 24.376], [2.314, 9.494, 22.885], [2.312, 8.121, 24.357], [0.564, 8.081, 22.404], [7.566, 6.827, 23.993], [0.564, 0.108, 22.598], [9.315, 4.237, 22.902], [7.574, 2.828, 22.415], [5.811, 8.123, 24.363], [1.922, 5.759, 16.924], [4.066, 8.082, 22.405], [9.347, 1.607, 19.956], [2.218, 5.395, 19.008], [2.386, 6.728, 20.571], [2.422, 1.554, 19.664], [4.626, 1.952, 15.652], [0.892, 9.335, 18.675], [7.57, 8.077, 22.407], [4.064, 5.354, 22.608], [0.5, 0.501, 14.451], [4.068, 0.108, 22.601], [5.815, 4.242, 22.898], [2.317, 2.868, 24.368], [5.673, 1.542, 19.96], [0.407, 6.554, 19.073], [1.005, 3.55, 15.36], [0.563, 6.829, 23.99], [9.301, 3.989, 20.786], [4.173, 7.661, 16.818], [9.314, 0.421, 24.414], [7.372, 9.269, 18.705], [7.567, 5.354, 22.607], [2.312, 4.241, 22.897], [4.067, 2.83, 22.411], [0.218, 2.014, 15.842], [9.387, 5.414, 17.748], [3.918, 6.751, 18.599], [4.088, 9.335, 18.823], [7.472, 8.993, 15.401], [2.667, 8.946, 16.654], [7.661, 2.136, 16.203], [6.031, 3.157, 16.426], [0.819, 6.432, 14.39], [2.487, 5.114, 15.205], [9.438, 2.585, 17.091], [7.01, 6.704, 14.716], [5.862, 3.994, 20.77], [9.342, -0.089, 18.352], [4.233, 0.956, 17.341], [5.785, 5.899, 17.052], [3.588, 3.72, 15.679], [4.054, 4.18, 18.889], [5.815, 4.099, 13.932], [8.1, 4.339, 15.807], [8.907, 0.25, 16.121], [6.477, 5.151, 15.43], [3.815, 6.518, 15.192], [0.663, 8.647, 15.601]]}, "run_times": ["melt and quench of 2 cells with the learned potential PET-MAD, 64 runs (168 atoms): 2,417 to 5,120 s each on 4 vCPUs (AMD EPYC, Intel Xeon).", "r²SCAN relaxation, 127 runs (168 atoms): 125 to 1,059 s each on 16 vCPUs (AMD EPYC, Intel Xeon).", "HSE06 single point, 4 runs (168 atoms): 414 to 1,059 s each on 16 vCPUs (AMD EPYC, Intel Xeon)."]}